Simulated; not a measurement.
{"formula": "Co(VO)2(PO4)2", "space_group": "P2_1/c", "property": "a calculation that gave no result", "of": {"calculation": "the dielectric response"}, "method": {"name": "the dielectric response, for the crystal as relaxed in r²SCAN+U (U = 2.3 eV on Co and 1 eV on V)", "program": "dft"}, "notes": ["Perturbation theory here doesn't take r²SCAN+U with spin. So this calculation moves atoms for the vibrations and the Born charges, and takes the electronic permittivity from HSE06, or failing that from PBEsol. It also repeats the whole in PBEsol, for comparison.", "The remaining notes are on the crystal's structure and ground state.", "In our tests on oxides, the gap in r²SCAN with a U missed measured ones by 0.5 eV on average, and was about as often too wide as too narrow.", "r²SCAN+U can choose the wrong magnetic order, or give one to a crystal that really has none."], "structure": {"cell": {"a": 6.341, "b": 7.333, "c": 7.349, "beta": 89.9}, "sites": [["Co", "2a", 0, 0, 0], ["V", "4e", 0.2592, 0.2203, 0.3304], ["P", "4e", 0.2512, 0.6218, 0.1253], ["O", "4e", 0.0572, 0.7502, 0.6199], ["O", "4e", 0.2245, 0.0055, 0.7923], ["O", "4e", 0.2334, 0.1628, 0.1135], ["O", "4e", 0.2617, 0.5089, 0.9519], ["O", "4e", 0.4434, 0.7451, 0.1448]], "relaxed_in": "r²SCAN+U (U = 2.3 eV on Co and 1 eV on V)", "starting_structure": "a calculated one from the Materials Project"}, "ground_state": {"method": "r²SCAN+U", "program": "dft", "energy_above_hull_meV_per_atom": 0, "magnetic_order": "antiferromagnetic"}, "notes_on_the_results": {"notes": ["It was stopped before it finished."]}, "run_times": {"this_calculation": ["r²SCAN+U finite-difference Γ-point phonons with their ground state, unfinished (60 atoms, 24 k-points, spin-polarised): 5.0 h on 16 vCPUs (AMD EPYC)."]}}